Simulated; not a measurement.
{"formula": "SnSO4", "space_group": "Pnma", "property": "Seebeck coefficient against doping and temperature", "of": {"carriers": "holes"}, "method": {"name": "Boltzmann equation at a constant relaxation time, on r²SCAN's bands with spin–orbit coupling and without rVV10", "program": "The DFT code and BoltzTraP2 26.3.1", "known_error": "In our only tests with gaps over 1 eV in r²SCAN, on three oxides and TiCoSb, whose gaps reach 2.2 eV, it fell short of all 14 measured coefficients, typically by a third. Our checks add no k-points between the lines that a note describes, so a value can occasionally be off by several times what they show, above all where many bands cross near an edge, as in a supercell."}, "notes": ["Each mass is that of one parabolic band with as many holes and the same conductivity or Seebeck coefficient.", "The values without an axis are for grains of all orientations side by side.", "While one sign of carrier conducts, the coefficient depends on how the relaxation time changes with energy, and not on its length. The second set of values has scattering in proportion to the density of states, which in doped crystals missed measurements by more, nearly always falling short, and sometimes had the wrong sign.", "Doping only moves the Fermi level in the static crystal's bands, which is crude at 10²¹ per cm³. Phonon drag and polarons are left out, and whether the crystal can be so doped or so heated isn't calculated.", "The remaining notes are on the crystal's structure and ground state.", "The gap in r²SCAN+rVV10 is typically 20 to 30% too narrow, by our tests."], "caution": "Some of these results are doubtful; see the notes after them.", "structure": {"cell": {"a": 8.75, "b": 5.339, "c": 7.093}, "sites": [["Sn", "4c", 0.2153, 0.25, 0.2167], ["S", "4c", 0.0775, 0.25, 0.6767], ["O", "4c", 0.2014, 0.25, 0.5317], ["O", "4c", 0.4244, 0.25, 0.9036], ["O", "8d", 0.1002, 0.0229, 0.7963]], "relaxed_in": "r²SCAN+rVV10", "starting_structure": "a calculated one from the Materials Project"}, "values": {"net_doping_per_cm3": [1e+18, 1e+19, 1e+20, 1e+21], "seebeck_coefficient_microvolt_per_K": {"300 K": [638, 440, 246, 85], "600 K": [722, 524, 327, 143], "900 K": [767, 569, 371, 179]}, "seebeck_coefficient_with_scattering_by_density_of_states_microvolt_per_K": {"300 K": [588, 390, null, 43], "600 K": [671, 473, 277, 97], "900 K": [720, 522, 325, 137]}, "seebeck_coefficient_by_axis_microvolt_per_K": {"a": {"300 K": [null, null, 246, 83], "600 K": [720, 521, 324, 138], "900 K": [760, 562, 364, 170]}, "b": {"300 K": [null, null, null, null], "600 K": [763, 565, 368, 181], "900 K": [809, 610, 412, 217]}, "c": {"300 K": [null, null, null, 63], "600 K": [699, 501, 304, 117], "900 K": [744, 546, 348, 157]}}, "conductivity_over_relaxation_time_1e18_per_ohm_m_s": {"300 K": [null, null, null, 14], "600 K": [0.014, 0.14, 1.4, 12], "900 K": [0.012, 0.12, 1.2, 11]}, "conductivity_over_relaxation_time_by_axis_1e18_per_ohm_m_s": {"a": {"300 K": [null, null, 2.9, 25], "600 K": [0.024, 0.24, 2.4, 21], "900 K": [0.02, 0.2, 2.0, 18]}, "b": {"300 K": [null, null, null, null], "600 K": [0.0076, 0.076, 0.76, 8.0], "900 K": [0.0077, 0.077, 0.77, 7.8]}, "c": {"300 K": [null, null, null, 10], "600 K": [0.011, 0.11, 1.0, 8.1], "900 K": [0.008, 0.08, 0.78, 6.5]}}, "fermi_level_below_the_valence_band_top_eV": {"300 K": [-0.13, -0.07, 0.0, 0.1], "600 K": [-0.31, -0.19, -0.07, 0.08], "900 K": [-0.52, -0.34, -0.16, 0.04]}, "conductivity_mass_in_electron_masses": {"300 K": [null, null, null, 2.0], "600 K": [2.0, 2.0, 2.0, 2.3], "900 K": [2.4, 2.4, 2.4, 2.6]}, "seebeck_mass_in_electron_masses": {"300 K": [3.1, 3.1, 3.0, 3.0], "600 K": [2.9, 2.9, 2.9, 2.8], "900 K": [2.8, 2.8, 2.8, 2.7]}, "highest_power_factor_over_relaxation_time_1e10_W_per_m_K2_s": {"300 K": null, "600 K": 26, "900 K": 34}, "doping_at_that_power_factor_per_cm3": {"300 K": null, "600 K": 7e+20, "900 K": 1e+21}, "seebeck_coefficient_at_that_power_factor_microvolt_per_K": {"300 K": null, "600 K": 166, "900 K": 179}, "gap_of_these_bands_eV": 4.47}, "ground_state": {"method": "r²SCAN+rVV10", "program": "dft", "energy_above_hull_meV_per_atom": 54, "magnetic_order": "none"}, "notes_on_the_results": {"notes": ["The bands have a gap of 4.47 eV, against a gap of 4.51 eV without spin–orbit coupling.", "Within 0.3 eV of their top, the valence bands have maxima at a point near k = (0, 0.29, 0) (2 valleys). Here k is in the reciprocal axes of the conventional cell. Valleys with a barrier of under 15 meV between them count as one. Where two bands cross, the interpolation can make the crossing look like a valley.", "The sums count the calculated bands' states within 1.2 eV of the band edges, with BoltzTraP2's limit on the Fermi function's argument (fd._FD_XMAX) set to 60. For the second set, our script finds the mean squared velocity at each energy in bins of 0.005 meV, on up to eight randomly shifted k-meshes.", "BoltzTraP2 interpolated the bands from 875 k-points that symmetry leaves distinct, and misses further points near the edges by about 1 meV. The crystal's lattice planes lie up to 8.8 Å apart, so each k-point near a band edge was put on a line of 12 across the zone, at right angles to those planes. As a check, the sums were repeated with lines of half as many, and with a Fourier series that is smoother from one line to the next, each time with other random shifts. That changes the given tables of Seebeck coefficients and conductivities by 5% or less, with a coefficient's size taken as at least 86 μV/K and at most 500. Any that it changes by over 5%, or doesn't give, is null, as is an axis's coefficient wherever its conductivity is. So is any mass or power factor that rests on one, or itself changes by over 10%, or whose best doping isn't settled.", "The highest power factor is sought among the dopings of 10¹⁷ to 10²¹ per cm³ that give the coefficient the carriers' own sign, and leave the Fermi level within 0.5 eV of the gap. At 900 K it is still rising at one of those limits.", "The remaining notes are on the crystal's structure and ground state.", "The crystal's relaxation began in space group P2_1/c with 24 atoms in the primitive cell, and ended within 0.03 Å of the higher symmetry of space group Pnma."]}, "run_times": {"this_property": ["r²SCAN single point (24 atoms, 36 k-points): 13 s on 4 vCPUs (AMD EPYC).", "r²SCAN single point (24 atoms, 120 k-points): 11 s on 16 vCPUs (AMD EPYC).", "r²SCAN single point with band energies, 2 runs (24 atoms, 36 k-points): 8 s (bands at 32 k-points) and 13 s (bands at 75 k-points) on 16 vCPUs (AMD EPYC).", "r²SCAN+SOC single point with band energies, 3 runs (24 atoms, 36 k-points): from 41 s (bands at 42 k-points) to 62 s (bands at 193 k-points) on 16 vCPUs, summing to 2.7 min.", "r²SCAN+SOC single point with band energies, 3 runs (24 atoms, 36 k-points, bands at 196 k-points): 1.7 to 2.0 min each on 16 vCPUs (Intel Xeon), summing to 5.6 min.", "BoltzTraP2, band interpolation and Boltzmann transport, 3 runs (24 atoms, 14 bands): from 22 s (875 irreducible k-points) to 26 s (584 irreducible k-points) on 4 vCPUs (AMD EPYC), summing to 71 s.", "BoltzTraP2, band interpolation and search for valleys (24 atoms, 14 bands, 293 irreducible k-points): 3 s on 4 vCPUs (AMD EPYC).", "Together these used 2.5 vCPU-hours."]}}